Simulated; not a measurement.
{"film": "amorphous In–Ga–Zn oxide (In:Ga:Zn = 5:1:3)", "defect": "one added H", "method": "Plane-wave PAW DFT in VASP 6.6.1, with the potentials In_d, Ga_d_GW, Zn, O and H, at 450 eV, in a periodic amorphous cell of about 72 metal atoms, made self-consistent at the one k-point (¼, ¼, ¼). Each run begins with a rough one in PBEsol, which in a charged cell gives a BRMIX warning, as it starts from neutral atoms. Every run is a single point at a structure that r²SCAN relaxed in our DFT code, in a cell that a learned potential had quenched. A defect's structure is a minimum from a search about one site. It needn't be the lowest there, nor its charge the stable one. The cell has one defect for about 100 O, and a uniform background cancels any charge. Its O are matched to the perfect film's by the least movement, which also names any vacant site, and a distance from the defect is from the nearest of that site and its H. r²SCAN and LAK are meta-GGAs, and HSE06 is a screened hybrid. A shift is a core electron's binding energy, as XPS sees it, less its element's mean in the perfect cell. An initial-state shift has no hole, and is that of the depth of r²SCAN's 1s level, for the metals too. A shift with the hole comes from the cost in total energy of taking an electron from one atom's O 1s, In 3d, Ga 2p or Zn 2p shell and out of the cell, while the valence electrons relax, without spin, and the atoms and the other core electrons are held. That cost less the 1s level's depth is set against its mean over eight O, or two atoms of that metal, drawn at random from the perfect cell, and the difference is added to the initial-state shift. A defect's cell is aligned with the perfect one on the levels of the half of the atoms that lie furthest from the defect. The atoms described are any hydroxyl's O, the nearest metal to any H on metal and, where electrons are trapped, the nearby metal or pair of metals whose spheres gain most s electrons in r²SCAN. Beside an H, those must also match the metals that hold the electrons in our DFT code. If that leaves no O or no metal, the most changed one is added, which is that within 4 Å whose 1s level the defect moves most, up or down. In, Ga and Zn count as bonded to O within 2.65, 2.35 and 2.5 Å, and to H within 2.45, 2.2 and 2.25, and H to O within 1.3. Sites with no such form, which can be most of them, give no value. Two sites that lead to one form count once, and a quantity is over those that have it in all its methods.", "film's_making": "The film is modelled by 6 cubic, periodic and stoichiometric cells of 168 atoms, with no surface and no hydrogen of their own. A learned potential cooled each from a melt, at 10 K/ps from 1,900 to 700 K, at no pressure. 2 more of this film's cells were dropped for beginning to crystallise. r²SCAN relaxed the cells to zero pressure, though a cube keeps a shear stress of about 1 GPa, and aged them: it put a vacancy (neutral, and +2) or a proton at each O, or a hydride beside each metal atom, relaxed, undid that and relaxed again, and kept any form that was over 0.04 eV lower with no O–O or metal–metal bond. A wider search can still find lower ones. A sputtered or ALD film isn't made so, and its structure may differ.", "known_errors": "An initial-state shift can have the wrong sign beside a defect: in our first 450 or so defects, r²SCAN's hole added 0.4 to 1.0 eV at a hydroxyl, and took 0.3 to 1.0 eV from a metal with trapped electrons, 0.2 ± 0.1 from a hydride's metal and 0.1 ± 0.2 from an O beside a vacancy. Beside a charged defect that was alone, with no free carriers, the shifts would be roughly 0.2 eV higher for each positive charge and lower for each negative one, which can be 100% of them, and that isn't added. The few drawn atoms leave the zero of the shifts with a hole unsure by about 0.04 eV, or 8% of a shift of 0.5 eV. In five defects' cells, a cutoff of 600 eV or four k-points moved r²SCAN's shifts by at most 0.01 eV, or 2% of their mean size. Between gases, such shifts were within about 5% of those of PySCF with all electrons, though each metal had only two or three gases. No larger cell was tried, and no second code has repeated a film.", "lab_check": "Against hydroxyls' measured O 1s shifts in eight crystalline hydroxides and oxyhydroxides, r²SCAN's were 14% (0.16 eV) off on average, mostly too small, which passes our bar of 25%. LAK's and HSE06's were 12% off. In amorphous InGaZnO₄, ZnGa₂O₄ and ZnAl₂O₄, seven separations of O 1s from a metal's line, less the same in that metal's own oxide, were 92% (0.23 eV) off in r²SCAN, which misses that bar, though the sources themselves scatter by 0.1 to 0.3 eV. The shifts of metal–metal bonds in GaSe and InSe had the right sign and were 33% too small, but are too few for a test. No shift at a vacancy or a hydride was checked.", "summary_of": "XPS shifts", "density_g/cm³": 6.31, "cells": 6, "the In 3d shift of a metal with a share of the trapped electrons at charge −1 (with two electrons trapped on metals), with the hole, in eV": {"values": 32, "how_many_of_those_are_of_a_form_that": {"is shallow in r²SCAN, and may ionise in a larger cell": 25, "lies over another that a wider search found at its site": 8, "is of a sort that in HSE06 is almost never as stable as charge +1, except in Ga-rich films with no In": 32, "leaves a lasting rearrangement of the film": 23, "relaxes to another structure in HSE06": 4}, "mean": {"r²SCAN": -0.44, "LAK": -0.47, "HSE06": -0.53}, "standard_deviation": {"r²SCAN": 0.27, "LAK": 0.29, "HSE06": 0.31}, "least": {"r²SCAN": -0.93, "LAK": -0.98, "HSE06": -1.14}, "most": {"r²SCAN": 0.08, "LAK": 0.07, "HSE06": 0.03}, "mean_by_the_atom's_neighbours,_or_for_a_hydroxyl's_H_by_its_O's": {"3 O (8 values)": {"r²SCAN": -0.38, "LAK": -0.4, "HSE06": -0.43}, "4 O (17 values)": {"r²SCAN": -0.49, "LAK": -0.53, "HSE06": -0.59}, "5 O (7 values)": {"r²SCAN": -0.39, "LAK": -0.41, "HSE06": -0.49}}}, "the In 3d shift of the most changed metal within 4 Å at charge +1, with the hole, in eV": {"values": 14, "how_many_of_those_are_of_a_form_that": {"lies over another that a wider search found at its site": 1, "leaves a lasting rearrangement of the film": 3, "relaxes to another structure in HSE06": 1}, "mean": {"r²SCAN": 0.23, "LAK": 0.24, "HSE06": 0.24}, "standard_deviation": {"r²SCAN": 0.23, "LAK": 0.24, "HSE06": 0.24}, "least": {"r²SCAN": -0.2, "LAK": -0.19, "HSE06": -0.24}, "most": {"r²SCAN": 0.78, "LAK": 0.84, "HSE06": 0.82}, "mean_by_the_atom's_neighbours,_or_for_a_hydroxyl's_H_by_its_O's": {"5 O (9 values)": {"r²SCAN": 0.27, "LAK": 0.28, "HSE06": 0.29}, "6 O (5 values)": {"r²SCAN": 0.16, "LAK": 0.18, "HSE06": 0.15}}}, "the In 3d shift of the nearest metal to an H on metal at charge −1, with the hole, in eV": {"values": 13, "how_many_of_those_are_of_a_form_that": {"is of a sort that usually isn't the lowest at this charge": 13, "leaves a lasting rearrangement of the film": 3}, "mean": {"r²SCAN": -0.21, "LAK": -0.22, "HSE06": -0.24}, "standard_deviation": {"r²SCAN": 0.19, "LAK": 0.21, "HSE06": 0.2}, "least": {"r²SCAN": -0.49, "LAK": -0.54, "HSE06": -0.53}, "most": {"r²SCAN": 0.07, "LAK": 0.07, "HSE06": 0.08}, "mean_by_the_atom's_neighbours,_or_for_a_hydroxyl's_H_by_its_O's": {"4 O and 1 H (3 values)": {"r²SCAN": -0.31, "LAK": -0.35, "HSE06": -0.31}, "5 O and 1 H (8 values)": {"r²SCAN": -0.16, "LAK": -0.16, "HSE06": -0.19}}}, "the O 1s shift of a hydroxyl's O at charge +1, with the hole, in eV": {"values": 25, "how_many_of_those_are_of_a_form_that": {"lies over another that a wider search found at its site": 2, "leaves a lasting rearrangement of the film": 6, "relaxes to another structure in HSE06": 2}, "mean": {"r²SCAN": 1.41, "LAK": 1.55, "HSE06": 1.43}, "standard_deviation": {"r²SCAN": 0.37, "LAK": 0.38, "HSE06": 0.38}, "least": {"r²SCAN": 0.69, "LAK": 0.81, "HSE06": 0.68}, "most": {"r²SCAN": 2.03, "LAK": 2.19, "HSE06": 2.08}, "mean_by_the_atom's_neighbours,_or_for_a_hydroxyl's_H_by_its_O's": {"In2Zn (8 values)": {"r²SCAN": 1.38, "LAK": 1.53, "HSE06": 1.4}, "In3 (7 values)": {"r²SCAN": 1.32, "LAK": 1.47, "HSE06": 1.35}}}, "the O 1s shift of a hydroxyl's O at charge −1 (with two electrons trapped on metals), with the hole, in eV": {"values": 26, "how_many_of_those_are_of_a_form_that": {"is shallow in r²SCAN, and may ionise in a larger cell": 20, "lies over another that a wider search found at its site": 7, "is of a sort that in HSE06 is almost never as stable as charge +1, except in Ga-rich films with no In": 26, "leaves a lasting rearrangement of the film": 18, "relaxes to another structure in HSE06": 3}, "mean": {"r²SCAN": 1.14, "LAK": 1.25, "HSE06": 1.12}, "standard_deviation": {"r²SCAN": 0.44, "LAK": 0.45, "HSE06": 0.47}, "least": {"r²SCAN": 0.29, "LAK": 0.35, "HSE06": 0.21}, "most": {"r²SCAN": 2.03, "LAK": 2.14, "HSE06": 2.07}, "mean_by_the_atom's_neighbours,_or_for_a_hydroxyl's_H_by_its_O's": {"In2Zn (10 values)": {"r²SCAN": 1.08, "LAK": 1.19, "HSE06": 1.05}, "In3 (4 values)": {"r²SCAN": 1.04, "LAK": 1.18, "HSE06": 1.04}}}, "the O 1s shift of the most changed O within 4 Å at charge −1, with the hole, in eV": {"values": 24, "how_many_of_those_are_of_a_form_that": {"is of a sort that usually isn't the lowest at this charge": 24, "leaves a lasting rearrangement of the film": 6}, "mean": {"r²SCAN": -0.38, "LAK": -0.4, "HSE06": -0.4}, "standard_deviation": {"r²SCAN": 0.37, "LAK": 0.38, "HSE06": 0.38}, "least": {"r²SCAN": -0.94, "LAK": -0.94, "HSE06": -0.98}, "most": {"r²SCAN": 0.43, "LAK": 0.41, "HSE06": 0.43}, "mean_by_the_atom's_neighbours,_or_for_a_hydroxyl's_H_by_its_O's": {"In2Zn (3 values)": {"r²SCAN": -0.66, "LAK": -0.66, "HSE06": -0.69}, "In2Zn2 (5 values)": {"r²SCAN": -0.5, "LAK": -0.53, "HSE06": -0.54}, "In3Zn (3 values)": {"r²SCAN": -0.68, "LAK": -0.7, "HSE06": -0.69}, "In4 (3 values)": {"r²SCAN": -0.31, "LAK": -0.33, "HSE06": -0.31}, "InGaZn2 (3 values)": {"r²SCAN": 0.01, "LAK": -0.02, "HSE06": -0.01}}}, "the Zn 2p shift of a metal with a share of the trapped electrons at charge −1 (with two electrons trapped on metals), with the hole, in eV": {"values": 7, "how_many_of_those_are_of_a_form_that": {"is shallow in r²SCAN, and may ionise in a larger cell": 7, "is of a sort that in HSE06 is almost never as stable as charge +1, except in Ga-rich films with no In": 7, "leaves a lasting rearrangement of the film": 4, "lies over another that a wider search found at its site": 2}, "mean": {"r²SCAN": -0.02, "LAK": -0.09, "HSE06": -0.1}, "standard_deviation": {"r²SCAN": 0.1, "LAK": 0.11, "HSE06": 0.11}, "least": {"r²SCAN": -0.09, "LAK": -0.18, "HSE06": -0.19}, "most": {"r²SCAN": 0.12, "LAK": 0.08, "HSE06": 0.06}}, "the Zn 2p shift of the most changed metal within 4 Å at charge +1, with the hole, in eV": {"values": 8, "how_many_of_those_are_of_a_form_that": {"leaves a lasting rearrangement of the film": 2, "relaxes to another structure in HSE06": 1, "lies over another that a wider search found at its site": 1}, "mean": {"r²SCAN": 0.14, "LAK": 0.15, "HSE06": 0.14}, "standard_deviation": {"r²SCAN": 0.15, "LAK": 0.16, "HSE06": 0.15}, "least": {"r²SCAN": -0.19, "LAK": -0.19, "HSE06": -0.2}, "most": {"r²SCAN": 0.29, "LAK": 0.32, "HSE06": 0.28}}, "the Zn 2p shift of the nearest metal to an H on metal at charge −1, with the hole, in eV": {"values": 11, "how_many_of_those_are_of_a_form_that": {"is of a sort that usually isn't the lowest at this charge": 11, "leaves a lasting rearrangement of the film": 3}, "mean": {"r²SCAN": -0.04, "LAK": -0.07, "HSE06": -0.07}, "standard_deviation": {"r²SCAN": 0.17, "LAK": 0.17, "HSE06": 0.19}, "least": {"r²SCAN": -0.3, "LAK": -0.33, "HSE06": -0.34}, "most": {"r²SCAN": 0.18, "LAK": 0.16, "HSE06": 0.17}, "mean_by_the_atom's_neighbours,_or_for_a_hydroxyl's_H_by_its_O's": {"3 O and 1 H (4 values)": {"r²SCAN": -0.02, "LAK": -0.06, "HSE06": -0.04}, "4 O and 1 H (7 values)": {"r²SCAN": -0.05, "LAK": -0.07, "HSE06": -0.08}}}, "the change from the perfect film in the mean initial-state shift of the O other than a hydroxyl's within 4 Å of the defect at charge +1, in eV": {"values": 25, "how_many_of_those_are_of_a_form_that": {"lies over another that a wider search found at its site": 2, "leaves a lasting rearrangement of the film": 6, "relaxes to another structure in HSE06": 2}, "mean": {"r²SCAN": 0.07}, "standard_deviation": {"r²SCAN": 0.07}, "least": {"r²SCAN": -0.13}, "most": {"r²SCAN": 0.16}}, "the change from the perfect film in the mean initial-state shift of the O other than a hydroxyl's within 4 Å of the defect at charge −1 (with two electrons trapped on metals), in eV": {"values": 26, "how_many_of_those_are_of_a_form_that": {"is shallow in r²SCAN, and may ionise in a larger cell": 20, "lies over another that a wider search found at its site": 7, "is of a sort that in HSE06 is almost never as stable as charge +1, except in Ga-rich films with no In": 26, "leaves a lasting rearrangement of the film": 18, "relaxes to another structure in HSE06": 3}, "mean": {"r²SCAN": -0.03}, "standard_deviation": {"r²SCAN": 0.09}, "least": {"r²SCAN": -0.2}, "most": {"r²SCAN": 0.17}}, "the change from the perfect film in the mean initial-state shift of the O within 4 Å of the defect at charge −1, in eV": {"values": 24, "how_many_of_those_are_of_a_form_that": {"is of a sort that usually isn't the lowest at this charge": 24, "leaves a lasting rearrangement of the film": 6}, "mean": {"r²SCAN": -0.1}, "standard_deviation": {"r²SCAN": 0.09}, "least": {"r²SCAN": -0.27}, "most": {"r²SCAN": 0.05}}, "the change from the perfect film in the number of the cell's O other than a hydroxyl's with an initial-state shift of over +0.8 eV at charge +1": {"values": 25, "how_many_of_those_are_of_a_form_that": {"lies over another that a wider search found at its site": 2, "leaves a lasting rearrangement of the film": 6, "relaxes to another structure in HSE06": 2}, "mean": {"r²SCAN": 0.32}, "standard_deviation": {"r²SCAN": 0.75}, "least": {"r²SCAN": -1.0}, "most": {"r²SCAN": 2.0}}, "the change from the perfect film in the number of the cell's O other than a hydroxyl's with an initial-state shift of over +0.8 eV at charge −1 (with two electrons trapped on metals)": {"values": 26, "how_many_of_those_are_of_a_form_that": {"is shallow in r²SCAN, and may ionise in a larger cell": 20, "lies over another that a wider search found at its site": 7, "is of a sort that in HSE06 is almost never as stable as charge +1, except in Ga-rich films with no In": 26, "leaves a lasting rearrangement of the film": 18, "relaxes to another structure in HSE06": 3}, "mean": {"r²SCAN": -0.38}, "standard_deviation": {"r²SCAN": 0.8}, "least": {"r²SCAN": -2.0}, "most": {"r²SCAN": 1.0}}, "the change from the perfect film in the number of the cell's O with an initial-state shift of over +0.8 eV at charge −1": {"values": 24, "how_many_of_those_are_of_a_form_that": {"is of a sort that usually isn't the lowest at this charge": 24, "leaves a lasting rearrangement of the film": 6}, "mean": {"r²SCAN": -0.08}, "standard_deviation": {"r²SCAN": 0.72}, "least": {"r²SCAN": -2.0}, "most": {"r²SCAN": 1.0}}}